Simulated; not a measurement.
{"molecule": "AlOCl", "what": "The cross section and rate for the ionisation of chlorooxoaluminium by electrons, with its polarisability, in the gas", "formula": "AlClO", "about": "Each species is calculated as one molecule in vacuum, in its lowest form found. Molecules are chosen to fill series, and some have never been made.", "series": ["The ions of MOCl, in the gas", "The ions of Al(O)X, in the gas", "The ions of AlOClₙ, in the gas"], "method": {"structure": "The lowest form found of the neutral, a singlet, from starts that the learned potential OrbMol-v2 proposed. It was relaxed in ωB97X-D3(BJ), in PySCF.", "cross_section": "The binary-encounter-Bethe (BEB) model of Kim and Rudd (Phys. Rev. A 50, 3954), a formula with no fitted constant, on the binding and kinetic energies of Hartree–Fock orbitals from PySCF 2.15.1. Those are in def2-TZVP. The level with the largest share (99%) of the orbital that ωB97X-D3(BJ)'s ion lacks is moved to ωB97M-V's vertical ionisation energy, as is any that lies above that, and the others keep Hartree–Fock's energies, which are often too deep. The rates depend strongly on those levels, so they're rougher than the peak. It's the total over all the ions that a collision gives, but leaves out excitation followed by autoionisation. Orbitals of like energies are listed together. Atoms beyond Ne have that basis uncontracted, and SBKJC core potentials, after Huo and Kim (Chem. Phys. Lett. 319, 576). Ionisation from those cores is left out.", "on_G₀W₀'s_levels": "The same sum, on ωB97X-D3(BJ)'s orbitals in that basis, with their binding energies from PySCF's G₀W₀ (density-fitted, by analytic continuation), and with no level moved. Each estimates a band of the photoelectron spectrum, without spin–orbit coupling, though beyond about 20 eV a real band often breaks up into satellites. Levels that DFT puts deeper than 40 eV only keep DFT's energies, and are marked so. A level's make-up is Löwdin's, in the free atoms' orbitals.", "dipole_and_polarisability": "ωB97M-V without its VV10 term, in PySCF, with all electrons in x2c-TZVPPall and diffuse functions. The polarisability is the electronic part alone, from the dipole in small static fields."}, "checks_against_measurements": ["On 13 measured peak cross sections of main-group molecules (etchants, CO2 and halides of Si, Ga, Ge and Sn), BEB on Hartree–Fock's levels is off by a mean of 1.54 Å² (20.6%), and it misses the limits that were set beforehand (20% in values, 50% in their differences, and 85% of those with the right sign). Its mean signed error is -9.8%, and its largest is 3.71 Å². Its differences between related molecules are 38% off, and 10 of the 11 that are clearly not zero have the right sign. On those 13, BEB on G₀W₀'s levels is off by 22.7%, and misses the limits too. On 7 more (alcohols, oxides of nitrogen and C2H2), which are too few to judge, the two are off by 12.5% and 20.6%, or 16.1% and 19.5% with a rough value for SiMe4.", "The rates, and the cross sections away from the peak, aren't checked.", "On 240 measured photoelectron bands up to 20 eV, of 50 small closed-shell molecules with no metal (matched in order), G₀W₀ is off by a mean of 0.24 eV (1.6%) and at most 1.0 eV, which passes the limit of 3% that was set beforehand. On 58 measured first bands of closed shells, many with heavy atoms, G₀W₀ is off by a mean of 0.15 eV (1.3%) and at most 0.5 eV, which passes the limit of 3% that was set beforehand. Radicals' aren't checked.", "On 16 measured polarisabilities (of hydrides, halides, three metallocenes and OsO4), ωB97M-V is off by a mean of 0.31 Å³ (3.6%), which passes the limit of 6% that was set beforehand, as do its trends. It had no case like this one, so this counts as unchecked."], "vertical_ionisation_energy_eV": {"ωB97M-V": 10.12, "PBE0-D3(BJ)": 10.07, "r²SCAN-D4": 10.18, "B2GP-PLYP-D3(BJ)": 10.28, "CCSD(T)": 10.31}, "Hartree–Fock_orbitals_[binding_eV,kinetic_eV,electrons]": [[11.2, 50.5, 4, "moved to the ionisation energy"], [12.6, 53.0, 2], [14.4, 22.1, 4], [16.6, 21.7, 2], [31.0, 16.5, 2], [31.9, 72.5, 2], [557.3, 794.7, 2]], "BEB_cross_section_Å²": {"12 eV": 0.365, "15 eV": 1.14, "20 eV": 2.91, "30 eV": 5.24, "50 eV": 7.12, "70 eV": 7.51, "100 eV": 7.29, "200 eV": 5.77, "500 eV": 3.38, "1000 eV": 2.04}, "its_peak": {"eV": 73, "Å²": 7.52}, "BEB_rate_coefficient_for_Maxwellian_electrons_m³_per_s": {"kT = 2 eV": {"value": 1.9e-16, "with_the_methods'_highest_and_lowest_ionisation_energies": [1.7e-16, 2e-16]}, "kT = 3 eV": {"value": 1.6e-15, "with_the_methods'_highest_and_lowest_ionisation_energies": [1.5e-15, 1.6e-15]}, "kT = 5 eV": {"value": 1e-14, "with_the_methods'_highest_and_lowest_ionisation_energies": [1e-14, 1e-14]}, "kT = 10 eV": {"value": 5.3e-14, "with_the_methods'_highest_and_lowest_ionisation_energies": [5.2e-14, 5.4e-14]}}, "on_G₀W₀'s_levels": {"G₀W₀_levels_[binding_eV,kinetic_eV,electrons,make-up]": [[10.4, 51.5, 4, "86% O 2p"], [11.5, 54.0, 2, "80% O 2p"], [13.8, 22.2, 4, "93% Cl 3p"], [15.8, 21.6, 2, "79% Cl 3p"], [26.7, 67.8, 2, "69% O 2s"], [26.8, 22.5, 2, "73% Cl 3s"], [521.2, 794.0, 2, "100% O 1s", "DFT's"]], "BEB_cross_section_Å²": {"12 eV": 0.334, "15 eV": 1.25, "20 eV": 3.14, "30 eV": 5.6, "50 eV": 7.58, "70 eV": 7.96, "100 eV": 7.71, "200 eV": 6.08, "500 eV": 3.55, "1000 eV": 2.14}, "its_peak": {"eV": 72, "Å²": 7.96}, "BEB_rate_coefficient_for_Maxwellian_electrons_m³_per_s": {"kT = 2 eV": 1.9e-16, "kT = 3 eV": 1.7e-15, "kT = 5 eV": 1.1e-14, "kT = 10 eV": 5.7e-14}, "agreement": "Its first level, at 10.36 eV, is 2% above ωB97M-V's vertical ionisation energy. Its peak is 6% above that on Hartree–Fock's levels, and its rate at kT = 3 eV is 5% above theirs."}, "in_ωB97M-V": {"dipole_moment_D": 4.25, "mean_polarisability_Å³": 6.52}, "atoms_in_ωB97X-D3(BJ)_Å": "Al 0.000 0.000 0.000; O -0.902 -1.292 -0.217; Cl 1.163 1.669 0.282", "run_times": ["ωB97X-D3(BJ) relaxations of a neutral species, with its vibrations, and its single points in four functionals and with spin–orbit coupling, and its ions at that structure, its Hartree–Fock orbitals and its dipole in small fields, in PySCF (3 atoms): 87 s on 4 vCPUs (AMD EPYC).", "ωB97X-D3(BJ) single points of a neutral and its cation, with the neutral's Hartree–Fock orbitals and G0W0 levels, in PySCF (3 atoms): 26 s on 4 vCPUs (Intel Xeon)."]}